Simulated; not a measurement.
{"formula": "KEuPS4", "space_group": "P2_1/m", "property": "magnetic ground state among collinear orders", "method": {"name": "r²SCAN+rVV10", "program": "dft", "known_error": "On compounds whose moments are Eu's in our tests, it told rightly whether a magnet has a net moment or is an antiferromagnet in 40 of 65, gave a net moment to 25 of the 51 antiferromagnets, and gave moments to all 6 that have no magnetic order. Its competing phases and elements may have used any of our builds. Put on one zero, their energies agreed within 0.13 meV per atom in nine of ten, but about one magnetic run in fifty ended in another state."}, "notes": ["The moments are spins alone, and a site's is that within a sphere whose radius is about 0.4 of its atom's shortest bond.", "r²SCAN can make the volume of a compound of divalent Eu 5% too small.", "r²SCAN puts europium's filled 4f states too high, so the real gap may be much wider than r²SCAN's."], "caution": "Some of these results are doubtful; see the notes after them.", "values": {"magnetic_order": "ferromagnetic", "kind_of_order_is_decided_in_this_method": false, "net_moment_μB_per_formula_unit": 7.0, "magnetisation_T": 0.47, "site_moments_μB": {"Eu": 6.83}, "list_of_orders": [{"order": "parallel spins", "energy_meV_per_magnetic_atom": 0}, {"order": "spins opposed in none of the Eu–Eu pairs at 4.26 Å, none at 5.08 Å, none at 6.43 Å, none at 6.58 Å and all at 8.31 Å", "energy_meV_per_magnetic_atom": 0.1}, {"order": "spins opposed in none of the Eu–Eu pairs at 4.26 Å, all at 5.08 Å, all at 6.43 Å, none at 6.58 Å and none at 8.31 Å", "energy_meV_per_magnetic_atom": 0.9}, {"order": "spins opposed in none of the Eu–Eu pairs at 4.26 Å, all at 5.08 Å, all at 6.43 Å, none at 6.58 Å and all at 8.31 Å", "energy_meV_per_magnetic_atom": 1.0}, {"order": "spins opposed in half of the Eu–Eu pairs at 4.26 Å, half at 5.08 Å, all at 6.43 Å, all at 6.58 Å and half at 8.31 Å", "energy_meV_per_magnetic_atom": 2.2}]}, "structure": {"cell": {"a": 6.431, "b": 6.578, "c": 8.657, "beta": 107.92}, "sites": [["K", "2e", 0.2075, 0.25, 0.4254], ["Eu", "2e", 0.279, 0.25, 0.9576], ["P", "2e", 0.698, 0.25, 0.8005], ["S", "2e", 0.864, 0.25, 0.0452], ["S", "2e", 0.9032, 0.25, 0.6626], ["S", "4f", 0.503, 0.5017, 0.2466]], "relaxed_in": "r²SCAN+rVV10", "starting_structure": "a calculated one from the Open Quantum Materials Database"}, "ground_state": {"method": "r²SCAN+rVV10", "program": "dft", "energy_above_hull_meV_per_atom": 0}, "notes_on_the_results": {"notes": ["By their coarse meshes of k-points, the list's energies can be several meV off.", "The magnetic order is undecided, since the lowest states are too close to rank with confidence. One of them has opposed spins and no net moment, and the values are for another. The pairs that S bridges at over 140° are Eu–S–Eu at 6.43 Å (154°) and 6.58 Å (149°).", "This is the lowest state found from ten collinear starts. The list's distances and energies, per Eu, are from rougher runs with fewer k-points, on the structure relaxed from parallel spins. With the full k-points, and relaxed only where that promised a gain, the best other state lies 0.1 meV per Eu higher. In the rougher runs, an opposed order at +3.4 meV per Eu has a gap in r²SCAN+rVV10 that is 0.07 eV wider than parallel spins'. The list leaves out further states, from +1.7 up."]}}